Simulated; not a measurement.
{"formula": "RbLiCuBr4", "space_group": "P-1", "property": "Bader charges", "method": {"name": "r²SCAN+U+rVV10 (U = 3 eV on Cu), with Bader's analysis of the density", "program": "our DFT code", "known_error": "In our tests on over 100 crystals, our DFT code's and VASP's mean charges of an element differed by 0.01 e in the median, and by about 0.3 e at most, in perchlorates, where our DFT code's match a calculation with all the electrons."}, "notes": ["A Bader charge is not an oxidation state: in a salt it's usually smaller, and in an alloy it also counts how the atoms share the space.", "Our own script averages the atoms' charges, and gives any maximum of the density on a bond between two like atoms of a non-metal or metalloid to those atoms.", "The remaining notes are on the crystal's structure and ground state.", "In our tests on five chlorides and bromides, the gap in r²SCAN with a U was up to 1.5 eV too narrow.", "r²SCAN+U+rVV10 can choose the wrong magnetic order, or give one to a crystal that really has none.", "With a U, an order of the d orbitals can distort a crystal far more than it really does."], "caution": "The crystal's structure or ground state is in some doubt; see the notes after the results.", "values": {"mean_charges_e": {"Rb": 0.87, "Li": 0.91, "Cu": 0.75, "Br": -0.63}, "mean_basin_volumes_Å3": {"Rb": 29.1, "Li": 3.9, "Cu": 13.8, "Br": 38.7}}, "structure": {"cell": {"a": 6.555, "b": 7.674, "c": 8.776, "alpha": 105.96, "beta": 104.36, "gamma": 94.95}, "sites": [["Rb", "2i", 0.2004, 0.1834, 0.3599], ["Li", "2i", 0.206, 0.3592, 0.8655], ["Cu", "2i", 0.3401, 0.6922, 0.2205], ["Br", "2i", 0.0784, 0.779, 0.0277], ["Br", "2i", 0.1185, 0.6325, 0.3841], ["Br", "2i", 0.3646, 0.074, 0.7307], ["Br", "2i", 0.4843, 0.5687, 0.8014]], "relaxed_in": "r²SCAN+U+rVV10 (U = 3 eV on Cu)", "starting_structure": "a calculated one from the Alexandria database"}, "ground_state": {"method": "r²SCAN+U+rVV10", "program": "our DFT code", "energy_above_hull_meV_per_atom": 41, "magnetic_order": "antiferromagnetic"}, "notes_on_the_results": {"notes": ["The remaining notes are on the crystal's structure and ground state.", "The crystal's relaxation began in space group P2_1/m with 14 atoms in the primitive cell, and didn't keep that symmetry.", "The pattern of the opposed spins is in doubt, since the order that was lowest in rougher runs seems to lack a change of structure by which the ground state gained."]}, "run_times": {"this_property": ["Our DFT code, r²SCAN+U+rVV10 single point with Bader charges (28 atoms, 48 k-points, spin-polarised): 3.4 min on 16 vCPUs (Intel Xeon)."]}}